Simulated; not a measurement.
{"formula": "SrAgF4", "space_group": "I4_1/a", "property": "electric field gradients and quadrupole couplings", "method": {"name": "r²SCAN", "program": "dft", "known_error": "In our tests on 74 crystals, none a known magnet or with a U, 83 quadrupole couplings lay typically 10% from the measured ones, but small ones can be far off, and in four salts with nearly degenerate d orbitals Fe's Mössbauer splittings were mostly 1.6 to 3 times too large."}, "notes": ["The gradients are for atoms at rest. Vzz is the tensor's principal value of largest size. A coupling is the size of eQVzz/h, for the isotope's tabulated quadrupole moment Q (Stone, IAEA, INDC(NDS)-0833, 2021).", "The gradients are those of the magnetic state, whose order, uneven filling of the orbitals or slight distortion can give a site a gradient or an asymmetry that the structure's symmetry forbids. Where it makes a site's atoms differ, the largest is given. An NQR line leaves out the hyperfine field of that order, which would split it.", "The remaining notes are on the crystal's structure and ground state.", "r²SCAN can choose the wrong magnetic order, or give one to a crystal that really has none."], "caution": "The crystal's structure or ground state is in some doubt; see the notes after the results.", "values": {"sites": {"Ag": {"Vzz_1e21_V_per_m2": -9.22, "asymmetry": 0.0}, "Sr": {"Vzz_1e21_V_per_m2": 0.23, "asymmetry": 0.0, "Vzz_axis": "along c", "isotope": "87Sr", "quadrupole_coupling_size_MHz": 1.73, "highest_NQR_line_MHz": 0.288}, "F": {"Vzz_1e21_V_per_m2": 11.1, "asymmetry": 0.16}}}, "structure": {"origin_choice": 2, "cell": {"a": 5.982, "c": 10.001}, "sites": [["Ag", "4a", 0, 0.25, 0.125], ["Sr", "4b", 0, 0.25, 0.625], ["F", "16f", 0.1348, 0.0679, 0.8403]], "relaxed_in": "r²SCAN", "starting_structure": "a calculated one from the Alexandria database"}, "ground_state": {"method": "r²SCAN", "program": "dft", "energy_above_hull_meV_per_atom": 85, "magnetic_order": "antiferromagnetic"}, "notes_on_the_results": {"notes": ["The remaining notes are on the crystal's structure and ground state.", "The crystal lies 85 meV per atom above another structure of this formula, one built by analogy with a form of SrCuF₄, in space group I4/mcm.", "Without a U, the gap in r²SCAN of a compound with moments on an open d shell can be several times too narrow."]}, "run_times": {"this_property": ["r²SCAN single point with electric field gradients (12 atoms, 245 k-points, spin-polarised): 16 s on 16 vCPUs (AMD EPYC)."]}}